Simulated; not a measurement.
{"series": "Ga on the Al site of amorphous Al₂O₃ in a stack of amorphous Al₂O₃ on β-Ga₂O₃(-201), by its depth at interface 2, β-Ga₂O₃(-201) over amorphous Al₂O₃", "what_changes": "its depth, and with it the local bonds and strain, and the potential of any built-in field, which in a glass is an accident of this small cell", "about": "These values are gathered from the members' own records, and the series may have further members that aren't given here. A pair of members is compared in the methods that have both. The methods disagree on it if two put it in opposite orders, each by more than any stated margin, and it's otherwise too close to tell if one is within that margin. Signs are counted likewise. A percentage is null where the mean size is within the margin. Agreement between methods doesn't show that they're right.", "quantities": [{"quantity": "the formation energy of charge 0, in eV, with atoms exchanged with their elements", "methods_and_checks": ["Plane-wave PAW DFT, with waves that fade out about a cutoff of 510 eV and end at 561, the one k-point (¼, ¼, ¼) and 0.01 eV of Gaussian smearing. The meta-GGA r²SCAN and the screened hybrid HSE06 each relaxed all the atoms, at a fixed lattice. Each cell is a periodic stack of 200 to 350 atoms or so, and a charge's images are corrected for in a model of layered dielectrics. Each charge has the lowest form that a search found near that site with the charge kept at the defect. Where a level lies outside the stack's gap, one of its charges is only metastable, and may lie several eV over a form that gives its carrier to the bands. A layer's band edges are calculated apart, in the same functional on a k-mesh, and lined up by the potential at its inner atoms. They are the bulk material's, and lack a thin layer's confinement, though a monolayer's are those of the lone sheet. A crystal's have r²SCAN's shift from spin–orbit coupling, which nothing else has, and a glass's lie in the tails of its bands. Against 10 measured levels of dangling bonds at Si and SiC under SiO₂, HSE06 was 0.58 eV off on average (28% of the gap). That failed our check, as it did no better between like cases than predicting no change. On Si its +1/0 levels were on average 0.31 eV too low (28%), and its 0/−1 levels 0.13 eV too high (12%). On SiC those of a C adatom over a second-layer C, which may not be the measured centre, were 2.01 eV too high (62%). Against 46 measured levels of main-group defects in bulk crystals, placed in the middle of such stacks' channels, HSE06 gave a value for 43, and was 0.13 eV off on average (7% of the gap). That missed our marks, but beat predicting no change between like cases. Against 24 measured levels of transition metals placed likewise, HSE06 was 0.18 eV off on average (13% of the gap). That passed our check. Against 9 measured levels in insulators, which are less surely assigned, HSE06 gave a value for 7, and was 0.54 eV off on average (8% of the insulator's calculated gap), mostly too low. That missed our marks, but beat predicting no change between like cases. Against 36 measured valence offsets at insulators, HSE06 was 0.73 eV off on average (36% of their size), mostly too low. That missed our marks, but beat predicting no change between like cases. HSE06's isotropic hyperfine couplings were a median of 22% from 9 measured ones. That missed our marks, but beat predicting no change between like cases. On amorphous Al₂O₃ on β-Ga₂O₃(-201): The Al₂O₃ has partly ordered, following the crystal, with its O in five planes, so it is no true glass, though its band edges are taken as the glass's."], "members": [{"member": "5.1 Å into the amorphous Al₂O₃ from interface 2, β-Ga₂O₃(-201) over amorphous Al₂O₃ (at Al164, which was bonded to five O)", "HSE06": 2.87, "HISS": 3.01, "r²SCAN": 2.96}, {"member": "2.2 Å into the amorphous Al₂O₃ from interface 2, β-Ga₂O₃(-201) over amorphous Al₂O₃ (at Al178, which was bonded to six O)", "HSE06": 3.1, "HISS": 3.26, "r²SCAN": 3.14}, {"member": "1.8 Å into the amorphous Al₂O₃ from interface 2, β-Ga₂O₃(-201) over amorphous Al₂O₃ (at Al156, which was bonded to four O)", "HSE06": 2.67, "HISS": 2.82, "r²SCAN": 2.77}, {"member": "0.1 Å into the amorphous Al₂O₃ from interface 2, β-Ga₂O₃(-201) over amorphous Al₂O₃ (at Al159, which was bonded to four O)", "HSE06": 2.78, "HISS": 2.95, "r²SCAN": 2.85}], "agreement": {"margin": 0.05, "all methods": {"on_each_member's_sign": {"agree": 4, "disagree": 0}, "on_each_pair's_order": {"agree": 6, "disagree": 0}}, "HISS against HSE06": {"on_each_member's_sign": {"agree": 4, "disagree": 0}, "on_each_pair's_order": {"agree": 6, "disagree": 0}, "mean_difference": 0.155, "mean_absolute_difference_as_percent_of_the_mean_size": 5.4, "mean_absolute_difference_in_changes_between_members_as_percent_of_their_mean_size": 7.2}, "r²SCAN against HSE06": {"on_each_member's_sign": {"agree": 4, "disagree": 0}, "on_each_pair's_order": {"agree": 6, "disagree": 0}, "mean_difference": 0.075, "mean_absolute_difference_as_percent_of_the_mean_size": 2.6, "mean_absolute_difference_in_changes_between_members_as_percent_of_their_mean_size": 14.5}}}]}